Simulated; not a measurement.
{"formula": "TaVP", "space_group": "Pnma", "property": "Bader charges", "method": {"name": "r²SCAN, with Bader's analysis of the density", "program": "our DFT code", "known_error": "In our tests on over 100 crystals, our DFT code's and VASP's mean charges of an element differed by 0.01 e in the median, and by about 0.3 e at most, in perchlorates, where our DFT code's match a calculation with all the electrons."}, "notes": ["A Bader charge is not an oxidation state: in a salt it's usually smaller, and in an alloy it also counts how the atoms share the space.", "Our own script averages the atoms' charges, and gives any maximum of the density on a bond between two like atoms of a non-metal or metalloid to those atoms.", "Electrons between the atoms, as in an electride, count as an atom's unless the density has a maximum there.", "The values leave out spin–orbit coupling."], "values": {"mean_charges_e": {"Ta": 1.01, "V": 0.79, "P": -1.8}, "mean_basin_volumes_Å3": {"Ta": 14.4, "V": 10.1, "P": 16.9}}, "structure": {"cell": {"a": 6.378, "b": 3.386, "c": 7.662}, "sites": [["Ta", "4c", 0.0378, 0.25, 0.167], ["V", "4c", 0.1377, 0.25, 0.5577], ["P", "4c", 0.2615, 0.25, 0.8594]], "relaxed_in": "r²SCAN", "starting_structure": "a calculated one from the Materials Project"}, "ground_state": {"method": "r²SCAN", "program": "our DFT code", "energy_above_hull_meV_per_atom": 0, "magnetic_order": "none"}, "run_times": {"this_property": ["Our DFT code, r²SCAN single point with Bader charges (12 atoms, 540 k-points): 51 s on 4 vCPUs (AMD EPYC)."]}}